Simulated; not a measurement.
{"formula": "Tl2AgSbSe4", "space_group": "C2", "property": "orbital make-up of the electronic states", "method": {"name": "r²SCAN+rVV10, with Löwdin's projections of the states", "program": "our DFT code", "known_error": "In our tests on 61 crystals, our DFT code and VASP agreed within 0.05 eV on a centre and 1 point on a share nine times in ten, but another choice of orbitals often changes a share by 10 to 60% of itself, and typically moves a centre by 0.1 eV, or by 0.3 for an early metal's d and 0.7 for a metal's p."}, "notes": ["Our DFT code projects the states on free atoms' orbitals, made orthogonal by Löwdin's method, and our own script averages over energy, so counts and shares are approximate.", "A shell's centre is the mean energy of the middle 80% of its filled states, over all its element's atoms, and its marks are the means around their 10% and 90% points. Its count includes its share of the bonds, so a formally empty shell has one too.", "Energies are from the valence-band top, and states are counted down to −12 eV, or −17 for Tl 6s, Tl 6p, Sb 5s, Sb 5p and Se 4p. A shell may have gaps between its marks, so its centre is a mean and needn't be a level. Weight in a distant band can pull a mark far out, and the centre too.", "The shares of the highest filled and the lowest empty state are means over any states that are degenerate with them. Those within 0.3 eV can differ, since a flatter band nearby can outweigh that state.", "The rest of the states lies in shells that aren't named, such as most elements' outer s, or in no orbital, as between the atoms. Most metals' empty p shells aren't projected on, so their neighbours' counts and shares take in part of that weight.", "These states are calculated without spin–orbit coupling, which would split Sb 5p, Se 4p and Tl 6p.", "The remaining notes are on the crystal's structure and ground state.", "r²SCAN+rVV10 puts Cu's and Ag's filled d levels too high, so such a compound's gap is typically 0.6 to 1.1 eV too narrow, and can close."], "structure": {"cell": {"a": 10.385, "b": 8.119, "c": 7.35, "beta": 130.97}, "sites": [["Tl", "2a", 0, 0, 0], ["Tl", "2b", 0, 0.1115, 0.5], ["Ag", "2a", 0, 0.406, 0], ["Sb", "2b", 0, 0.616, 0.5], ["Se", "4c", 0.1741, 0.4351, 0.4537], ["Se", "4c", 0.1948, 0.7792, 0.8812]], "relaxed_in": "r²SCAN+rVV10", "starting_structure": "a calculated one from the Alexandria database"}, "values": {"filled_shells": {"Tl 6s": {"electrons_per_atom": 1.9, "centre_eV": -4.71, "lower_mark_eV": -6.2, "upper_mark_eV": -1.1}, "Tl 6p": {"electrons_per_atom": 1.0, "centre_eV": null, "lower_mark_eV": null, "upper_mark_eV": -1.3}, "Ag 4d": {"electrons_per_atom": 9.8, "centre_eV": -3.68, "lower_mark_eV": -4.6, "upper_mark_eV": -2.2}, "Sb 5s": {"electrons_per_atom": 1.5, "centre_eV": -10.71, "lower_mark_eV": -14.4, "upper_mark_eV": -8.0}, "Sb 5p": {"electrons_per_atom": 2.6, "centre_eV": null, "lower_mark_eV": null, "upper_mark_eV": -2.8}, "Se 4p": {"electrons_per_atom": 4.5, "centre_eV": -2.61, "lower_mark_eV": -5.7, "upper_mark_eV": -0.8}}, "shares_within_0.3_eV_of_the_valence_band_top_percent": {"Se 4p": 65, "Ag 4d": 14, "Tl 6s": 10, "Tl 6p": 3, "Sb 5p": 2, "Sb 5s": 1, "the rest": 5}, "shares_within_0.3_eV_of_the_conduction_band_bottom_percent": {"Se 4p": 59, "Sb 5s": 22, "Tl 6p": 10, "Ag 4d": 2, "Sb 5p": 1, "Tl 6s": 1, "the rest": 6}, "shares_of_the_highest_filled_state_percent": {"Se 4p": 70, "Ag 4d": 15, "Tl 6s": 9, "Sb 5s": 1, "Tl 6p": 1, "the rest": 4}, "shares_of_the_lowest_empty_state_percent": {"Se 4p": 56, "Sb 5s": 23, "Tl 6p": 13, "Ag 4d": 1, "the rest": 6}}, "ground_state": {"method": "r²SCAN+rVV10", "program": "our DFT code", "energy_above_hull_meV_per_atom": 41, "magnetic_order": "none"}, "notes_on_the_results": {"notes": ["Part of Tl 6p lies far down, among the s bands, which pull its lower mark down to −13.4 eV, and can pull its centre too, which comes out at −4.40 eV, so neither is given as a value.", "Part of Sb 5p lies far down, among the s bands, which pull its lower mark down to −13.1 eV, and can pull its centre too, which comes out at −5.65 eV, so neither is given as a value."]}, "run_times": {"this_property": ["Our DFT code, r²SCAN+rVV10 single point with density of states (8 atoms, 6×6×6 k-mesh, 10×10×10 k-mesh for the density of states): 73 s on 16 vCPUs (Intel Xeon)."]}}